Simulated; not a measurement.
{"formula": "Cs2PdSb2", "space_group": "Cmcm", "property": "Seebeck coefficient against doping and temperature", "of": {"carriers": "holes"}, "method": {"name": "Boltzmann equation at a constant relaxation time, on r²SCAN's bands with spin–orbit coupling and without rVV10", "program": "The DFT code and BoltzTraP2 26.3.1", "known_error": "In our tests on 18 doped crystals with gaps under 1 eV in r²SCAN, it missed 76 measured coefficients by 24 μV/K in the median, and nine in ten by under 100."}, "notes": ["BoltzTraP2 interpolated the bands from 357 k-points that symmetry leaves distinct, and misses further points near the edges by about 2 meV.", "In an intermetallic compound of a transition metal, HSE06 can make the gap far too wide.", "Each mass is that of one parabolic band with as many holes and the same conductivity or Seebeck coefficient. Those are of the holes alone, and count the undoped crystal's own among them.", "The values without an axis are for grains of all orientations side by side.", "While one sign of carrier conducts, the coefficient depends on how the relaxation time changes with energy, and not on its length. The second set of values has scattering in proportion to the density of states, which in doped crystals missed measurements by more, nearly always falling short, and sometimes had the wrong sign.", "Doping only moves the Fermi level in the static crystal's bands, which is crude at 10²¹ per cm³. Phonon drag and polarons are left out, and whether the crystal can be so doped or so heated isn't calculated.", "The remaining notes are on the crystal's structure and ground state.", "Without spin–orbit coupling, a narrow gap in r²SCAN+rVV10 of a compound of Sb, Te, Hg or Tl can be too wide as well as too narrow."], "caution": "Some of these results are doubtful; see the notes after them.", "values": {"net_doping_per_cm3": [1e+18, 1e+19, 1e+20, 1e+21], "seebeck_coefficient_microvolt_per_K": {"300 K": [645, 448, 255, 92], "600 K": [723, 533, 336, 148], "900 K": [-219, 460, 383, 192]}, "seebeck_coefficient_with_scattering_by_density_of_states_microvolt_per_K": {"300 K": [578, 381, 191, 37], "600 K": [654, 475, 279, 98], "900 K": [-421, 292, 336, 153]}, "seebeck_coefficient_by_axis_microvolt_per_K": {"a": {"300 K": [621, 423, 228, 55], "600 K": [680, 500, 303, 115], "900 K": [-476, 280, 355, 170]}, "b": {"300 K": [698, 500, 308, 142], "600 K": [768, 578, 380, 182], "900 K": [-37, 527, 407, 209]}, "c": {"300 K": [652, 455, 263, 96], "600 K": [733, 538, 341, 152], "900 K": [57, 527, 387, 195]}}, "conductivity_over_relaxation_time_1e18_per_ohm_m_s": {"300 K": [0.016, 0.16, 1.6, 12], "600 K": [0.011, 0.11, 1.1, 8.9], "900 K": [0.052, 0.089, 0.78, 6.9]}, "conductivity_over_relaxation_time_by_axis_1e18_per_ohm_m_s": {"a": {"300 K": [0.017, 0.17, 1.6, 9.4], "600 K": [0.0091, 0.09, 0.86, 6.1], "900 K": [0.078, 0.072, 0.55, 4.4]}, "b": {"300 K": [0.0042, 0.042, 0.43, 5.1], "600 K": [0.0043, 0.043, 0.43, 4.3], "900 K": [0.018, 0.04, 0.37, 3.5]}, "c": {"300 K": [0.027, 0.27, 2.6, 22], "600 K": [0.02, 0.19, 1.9, 16], "900 K": [0.061, 0.15, 1.4, 13]}}, "undoped_seebeck_coefficient_microvolt_per_K": {"600 K": -437, "900 K": -359}, "undoped_seebeck_coefficient_with_scattering_by_density_of_states_microvolt_per_K": {"600 K": -654, "900 K": -488}, "undoped_seebeck_coefficient_by_axis_microvolt_per_K": {"a": {"600 K": -692, "900 K": -541}, "b": {"600 K": -339, "900 K": -206}, "c": {"600 K": -93, "900 K": -123}}, "undoped_conductivity_over_relaxation_time_1e18_per_ohm_m_s": {"600 K": 0.0017, "900 K": 0.06}, "undoped_conductivity_over_relaxation_time_by_axis_1e18_per_ohm_m_s": {"a": {"600 K": 0.0027, "900 K": 0.097}, "b": {"600 K": 0.0006, "900 K": 0.02}, "c": {"600 K": 0.0018, "900 K": 0.062}}, "undoped_carriers_of_each_sign_per_cm3": {"600 K": 4e+16, "900 K": 1.7e+18}, "fermi_level_below_the_valence_band_top_eV": {"300 K": [-0.13, -0.07, -0.01, 0.08], "600 K": [-0.33, -0.21, -0.09, 0.05], "900 K": [-0.49, -0.37, -0.19, 0.0]}, "conductivity_mass_in_electron_masses": {"300 K": [1.8, 1.8, 1.8, 2.3], "600 K": [2.6, 2.6, 2.6, 3.2], "900 K": [3.6, 3.6, 3.6, 4.1]}, "seebeck_mass_in_electron_masses": {"300 K": [3.2, 3.2, 3.3, 3.2], "600 K": [3.2, 3.2, 3.2, 3.0], "900 K": [3.1, 3.1, 3.1, 3.0]}, "highest_power_factor_over_relaxation_time_1e10_W_per_m_K2_s": {"300 K": 13, "600 K": 20, "900 K": 25}, "doping_at_that_power_factor_per_cm3": {"300 K": 4e+20, "600 K": 7e+20, "900 K": 1e+21}, "seebeck_coefficient_at_that_power_factor_microvolt_per_K": {"300 K": 157, "600 K": 181, "900 K": 192}, "gap_of_these_bands_eV": 0.94}, "structure": {"cell": {"a": 7.532, "b": 15.06, "c": 6.772}, "sites": [["Cs", "4c", 0, 0.1988, 0.25], ["Cs", "4c", 0, 0.6036, 0.25], ["Pd", "4a", 0, 0, 0], ["Sb", "8g", 0.1851, 0.8992, 0.25]], "relaxed_in": "r²SCAN+rVV10", "starting_structure": "a calculated one from the Materials Project"}, "ground_state": {"method": "r²SCAN+rVV10", "program": "dft", "energy_above_hull_meV_per_atom": 0, "magnetic_order": "none"}, "notes_on_the_results": {"notes": ["The undoped crystal's own electrons and holes change the coefficient by 10 μV/K or more up to 10¹⁹ per cm³ at 900 K, and the second set's often at heavier doping and lower temperature too. Those values, of which some even have their sign reversed, hang on the gap, and on giving electrons and holes the same relaxation time. HSE06 gives these bands a gap of 1.23 eV.", "The bands have a gap of 0.94 eV, against a gap of 0.96 eV without spin–orbit coupling.", "Within 0.3 eV of their top, the valence bands have maxima at a point near k = (0, 0, 0.43) (2 valleys), at the zone-boundary point k = (0, 0, 0.5) (one valley, 0.01 eV lower), at Γ (one valley, 0.21 eV lower) and at a point near k = (0, 1, 0.42) (2 valleys, 0.22 eV lower). Here k is in the reciprocal axes of the conventional cell. Valleys with a barrier of under 15 meV between them count as one.", "The undoped values hang on the gap, and the coefficient above all on the assumption that electrons and holes have the same relaxation time. At 600 K they hold only for a perfect crystal, since a real one's defects can outnumber so few carriers. At 300 K the gap is too wide for the sums to give them.", "The highest power factor is sought among the dopings of 10¹⁷ to 10²¹ per cm³ that give the coefficient the carriers' own sign, and leave the Fermi level within 0.5 eV of the gap. At 900 K it is still rising at one of those limits."]}, "run_times": {"this_property": ["r²SCAN single point, 2 runs (10 atoms): 10 s (36 k-points) and 14 s (96 k-points) on 4 vCPUs (AMD EPYC).", "r²SCAN single point with band energies, 3 runs (10 atoms, 36 k-points): from 14 s (bands at 34 k-points) to 28 s (bands at 45 k-points) on 4 vCPUs (AMD EPYC), summing to 66 s.", "r²SCAN+SOC single point with band energies, 3 runs (10 atoms, 36 k-points): from 21 s (bands at 24 k-points) to 87 s (bands at 236 k-points) on 16 vCPUs (AMD EPYC), summing to 2.7 min.", "BoltzTraP2, band interpolation and Boltzmann transport (10 atoms, 9 bands, 357 irreducible k-points): 3 s on 4 vCPUs (AMD EPYC).", "BoltzTraP2, band interpolation and search for valleys (10 atoms, 9 bands, 357 irreducible k-points): 2 s on 4 vCPUs (AMD EPYC).", "Together these used 50 vCPU-minutes."]}}